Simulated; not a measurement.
{"formula": "LiSO3F", "space_group": "C2/m", "property": "refractive index and optical absorption", "method": {"name": "r²SCAN+rVV10 by independent particles, moved to HSE06's gap, without excitons, local fields, phonons or spin–orbit coupling", "program": "dft", "known_error": "In our tests on 54 crystals with direct gaps over 1.2 eV, it missed the refractive index measured below the gap by 3% on average, while Abbe numbers were about a quarter too high, and absorption near the edge was often only half the measured."}, "notes": ["Local fields would lower the index and the absorption most for light polarised perpendicular to its layers. In our tests on four layered semiconductors, that index less the one within the layers was 0.2 to 0.6 too high, so a large birefringence may be half the real one, and a small one many times too small or of the wrong sign.", "The onsets share the error of HSE06's gap. In our tests on 19 crystals other than halides to which it gave over 6 eV, HSE06 missed the measured gap, mostly an edge of absorption, by 0.65 eV on average, and was usually too narrow.", "The remaining notes are on the crystal's structure and ground state.", "The gap in r²SCAN+rVV10 is typically 20 to 30% too narrow, by our tests."], "values": {"refractive_index_at_long_wavelengths": 1.5, "electronic_permittivity": 2.25, "refractive_index_at_589_nm": 1.51, "refractive_index_at_589_nm_by_polarisation": {"at 3° from c": 1.47, "nearly perpendicular to the bc plane": 1.52, "along b": 1.53}, "birefringence_at_long_wavelengths": 0.063, "birefringence_at_589_nm": 0.065, "abbe_number": 91, "onset_of_direct_absorption_at_1_per_μm_eV": 9.24, "onset_above_band_gap_eV": 1.06, "onset_of_direct_absorption_at_10_per_μm_eV": 9.87, "direct_absorption_at_589_nm_per_μm": 0, "efficiency_of_an_ideal_solar_cell_0.5_μm_thick_by_direct_absorption_percent": 0.0}, "structure": {"cell": {"a": 8.436, "b": 7.458, "c": 4.649, "beta": 92.42}, "sites": [["Li", "4g", 0, 0.1929, 0], ["S", "4i", 0.2915, 0, 0.2948], ["O", "4i", 0.1248, 0, 0.1994], ["O", "8j", 0.1267, 0.3361, 0.7642], ["F", "4i", 0.2839, 0, 0.6321]], "relaxed_in": "r²SCAN+rVV10", "starting_structure": "a measured one from the Crystallography Open Database"}, "ground_state": {"method": "r²SCAN+rVV10", "program": "dft", "energy_above_hull_meV_per_atom": 0, "magnetic_order": "none"}, "notes_on_the_results": {"notes": ["Every transition is moved up by 1.35 eV, which makes the least direct gap 8.18 eV, as in HSE06. That is also its band gap.", "The transition across r²SCAN+rVV10's least direct gap, at Γ, is forbidden or nearly so: its Kane energy 2|p|²/m is under 0.01 eV. The first transition at that point whose mean Kane energy is 1 eV or more lies 1.91 eV higher.", "Direct absorption that is under 1 per μm, but can still matter in a thick piece, begins at the least direct gap of 8.18 eV.", "Some polarisation reaches 1 per μm at 9.20 eV, and at 9.65 eV all of them do, a spread of 0.45 eV. The first polarisation lies at 18° from a and the last at 13° from c, 88° apart.", "Up to 15 eV, the mean ε₂, smoothed, has peaks of 2.7 at 10.7 eV, 3.3 at 12.1 eV, 3.3 at 12.7 eV and 2.3 at 14.7 eV.", "The remaining notes are on the crystal's structure and ground state.", "Its volume ends 10% smaller and its cell's c ends 7% shorter than in the measured structure from which it began. The calculation leaves out thermal and zero-point expansion."]}, "run_times": {"this_property": ["HSE06 single point with band energies (12 atoms, 36 k-points, bands at 4 k-points): 7 s on 16 vCPUs (AMD EPYC).", "r²SCAN+rVV10 single point with independent-particle optics, 2 runs (12 atoms, 120 k-points): 14 s (1 k-point for the optics, 26 empty bands) and 1.7 min (38 empty bands) on 4 vCPUs (AMD EPYC).", "Together these used 9.7 vCPU-minutes."]}}